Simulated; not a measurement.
{"formula": "TiCuP2", "space_group": "P4/nmm", "property": "orbital make-up of the electronic states", "method": {"name": "r²SCAN, with Löwdin's projections of the states", "program": "our DFT code", "known_error": "In our tests on 61 crystals, our DFT code and VASP agreed within 0.05 eV on a centre and 1 point on a share nine times in ten, but another choice of orbitals often changes a share by 10 to 60% of itself, and typically moves a centre by 0.1 eV, or by 0.3 for an early metal's d and 0.7 for a metal's p."}, "notes": ["Our DFT code projects the states on free atoms' orbitals, made orthogonal by Löwdin's method, and our own script averages over energy, so counts and shares are approximate.", "A shell's centre is the mean energy of the middle 80% of its filled states, over all its element's atoms, and its marks are the means around their 10% and 90% points. Its count includes its share of the bonds, so a formally empty shell has one too.", "Energies are from the Fermi level, and states are counted down to −12 eV, or −17 for Ti 3d and P 3p. A shell may have gaps between its marks, so its centre is a mean and needn't be a level. Weight in a distant band can pull a mark far out, and the centre too.", "Densities of states are of both spins, and are converged to about 5%, except beside narrow peaks and in dips. Those at the Fermi level are averaged over about 0.1 eV, so beside a steep edge they take in its tail.", "The rest of the states lies in shells that aren't named, such as most elements' outer s, or in no orbital, as between the atoms. Most metals' empty p shells aren't projected on, so their neighbours' counts and shares take in part of that weight."], "values": {"filled_shells": {"Ti 3d": {"electrons_per_atom": 3.0, "centre_eV": -3.0, "lower_mark_eV": -7.8, "upper_mark_eV": -0.5}, "Cu 3d": {"electrons_per_atom": 9.7, "centre_eV": -4.08, "lower_mark_eV": -5.7, "upper_mark_eV": -2.5}, "P 3p": {"electrons_per_atom": 3.8, "centre_eV": -4.84, "lower_mark_eV": -8.8, "upper_mark_eV": -1.6}}, "states_at_the_fermi_level_per_eV_per_atom": 0.35, "mean_states_per_eV_per_atom_in_ranges_from_the_fermi_level": {"−1.5 to 0 eV": 0.28, "−0.3 to 0 eV": 0.32, "0 to 0.3 eV": 0.34, "0 to 1.5 eV": 0.69}, "shares_at_the_fermi_level_percent": {"Ti 3d": 65, "P 3p": 17, "Cu 3d": 5, "the rest": 13}, "states_at_the_fermi_level_per_eV_per_atom_of_its_element": {"Ti 3d": 0.9, "Cu 3d": 0.067, "P 3p": 0.12}}, "structure": {"origin_choice": 2, "cell": {"a": 3.475, "c": 8.992}, "sites": [["Ti", "2c", 0.25, 0.25, 0.2915], ["Cu", "2a", 0.75, 0.25, 0], ["P", "2b", 0.75, 0.25, 0.5], ["P", "2c", 0.25, 0.25, 0.8168]], "relaxed_in": "r²SCAN", "starting_structure": "a calculated one from the Alexandria database"}, "ground_state": {"method": "r²SCAN", "program": "our DFT code", "energy_above_hull_meV_per_atom": 75, "magnetic_order": "none"}, "notes_on_the_results": {"notes": ["Within 1.5 eV of the Fermi level the density of states, per eV and atom and averaged over about 0.1 eV, is highest (1.50) at +1.45 eV. Within 1.5 eV of the Fermi level it is lowest (0.19) at −0.50 eV."]}, "run_times": {"this_property": ["Our DFT code, r²SCAN single point with density of states (8 atoms, 400 k-points, 2,888-point k-mesh for the density of states): 11 s on 16 vCPUs (AMD EPYC)."]}}